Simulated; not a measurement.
{"formula": "V3Mn2Rh", "space_group": "P4/mmm", "property": "magnetic moments under pressure", "method": {"name": "r²SCAN, from cells of slightly less and more volume with the shape and atoms relaxed, at 0 K", "program": "dft", "known_error": "In our tests of r²SCAN on three strongly magnetic metals, the net moment's fall with pressure was within 12% of the measured one in two of them, but three times too small in YFe₂, and in 29 crystals whose d ln m/d ln V was 1 or more, another meta-GGA found no magnetic order in half, and typically differed by a factor of two in the rest."}, "notes": ["r²SCAN can give V, Cr or Mn moments that are too large, or that the real metal lacks, and may then make it far too soft. In one test, on ten metals in which a third or more of the atoms were of those elements and had at least 1 μB, three bulk moduli were 24 to 43% below the measured ones, and the rest within 18%.", "The remaining notes are on the crystal's structure and ground state.", "r²SCAN can give a metal moments that are too large, or that the real one lacks, and can choose the wrong order.", "r²SCAN's large moments on V made several metals' volumes over 5% too large in our tests."], "structure": {"cell": {"a": 2.973, "c": 9.171}, "sites": [["V", "1a", 0, 0, 0], ["V", "2g", 0, 0, 0.3259], ["Mn", "2h", 0.5, 0.5, 0.1623], ["Rh", "1d", 0.5, 0.5, 0.5]], "relaxed_in": "r²SCAN", "starting_structure": "a calculated one from the Alexandria database"}, "values": {"log_moment_slope_with_log_volume": 1.95, "hydrostatic_bulk_modulus_GPa": 114}, "ground_state": {"method": "r²SCAN", "program": "dft", "energy_above_hull_meV_per_atom": 60, "magnetic_order": "ferrimagnetic"}, "notes_on_the_results": {"notes": ["With 2% less and more volume (steps of 0.02 in ln V), and the shape and atoms relaxed, in the same magnetic order, the pressure changes by +2.27 and −2.30 GPa, which is a bulk modulus of 114 GPa. Each 1% of volume changes a by 0.31% and c by 0.37%.", "The integral of the spin density's size, which is 2.10 μB per atom, changes by −4.21% when squeezed and by +3.58% when stretched, so d ln m/d ln V is 1.95. The net moment changes by +0.102 and −0.059 μB per formula unit."]}, "run_times": {"this_property": ["r²SCAN relaxation in a fixed cell, 7 runs (6 atoms, 1,152 k-points, spin-polarised): from 13 s (1 step) to 27 s (4 steps) on 16 vCPUs (Intel Xeon), summing to 2.3 min."]}}